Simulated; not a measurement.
{"formula": "Pd2Bi", "space_group": "I4/mmm", "property": "plasma frequency and Fermi velocity", "method": {"name": "r²SCAN", "program": "The DFT code and BoltzTraP2 26.3.1", "known_error": "In our tests on 28 metals, its plasma frequencies missed the measured ones by 13% in the median and were mostly too high, most of all in the magnets Fe and FeSn, at 1.7 and 2.6 times the measured."}, "notes": ["BoltzTraP2 interpolated the bands from 330 irreducible k-points. The sums over the Fermi surface are at 300 K, without spin–orbit coupling. The plasma frequency is Drude's, unscreened. All electrons are taken to have one mean free path λ, which isn't calculated. Correlations that make electrons heavier are left out."], "caution": "The crystal's structure or ground state is in some doubt; see the notes after the results.", "values": {"plasma_frequency_eV": 6.72, "rms_fermi_velocity_1e5_m_per_s": 9.07, "resistivity_times_mean_free_path_1e-16_ohm_m2": 10.1, "lowest_plasma_frequency_eV": 6.67, "highest_plasma_frequency_eV": 6.81, "resistivity_times_mean_free_path_along_best_axis_1e-16_ohm_m2": 9.79, "resistivity_times_mean_free_path_along_worst_axis_1e-16_ohm_m2": 10.3}, "structure": {"cell": {"a": 3.615, "c": 8.535}, "sites": [["Pd", "4e", 0, 0, 0.33], ["Bi", "2a", 0, 0, 0]], "relaxed_in": "r²SCAN", "starting_structure": "a calculated one from the Alexandria database"}, "ground_state": {"method": "r²SCAN", "program": "dft", "energy_above_hull_meV_per_atom": 31, "magnetic_order": "none"}, "notes_on_the_results": {"notes": ["The plasma frequency is 6.67 eV in the ab plane and 6.81 along c, with a root mean square of 6.72. On their own k-mesh, these sums have 0.39 states per eV and atom at the Fermi level.", "The resistivity times λ is 10.3 × 10⁻¹⁶ Ω m² in the ab plane and 9.79 along c, with a harmonic mean of 10.1.", "The remaining notes are on the crystal's structure and ground state.", "Only estimates put some other structures of this formula higher, so one may still be lower. They rest partly on a stored DFT result in the DFT code's r²SCAN+rVV10, shifted by a fit to the scale of the DFT code's r²SCAN, and partly on a structure that a learned potential relaxed, and DFT didn't."]}, "run_times": {"this_property": ["r²SCAN single point with band energies, 3 runs (3 atoms, 864 k-points): from 10 s (bands at 153 k-points) to 15 s (bands at 320 k-points) on 4 vCPUs (AMD EPYC), summing to 39 s.", "BoltzTraP2, band interpolation and Boltzmann transport, 2 runs (3 atoms, 3 bands): 8 s (153 irreducible k-points) and 9 s (330 irreducible k-points) on 4 vCPUs (AMD EPYC).", "Together these used 3.7 vCPU-minutes."]}}